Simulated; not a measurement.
{"formula": "C22H20N2O18U2", "space_group": "P-1", "property": "band gap", "method": {"name": "HSE06, without phonons or spin–orbit coupling, but for the values that name the coupling", "program": "dft"}, "notes": ["HSE06's band edges were sought on its k-mesh, at points where the ground state's bands lie at or near their edges, and where its own levels pointed to a narrower gap. So a place that symmetry doesn't fix is usually taken from those bands, and is only rough.", "The change that spin–orbit coupling makes to the gap is from HSE06 made self-consistent with it.", "Coordinates of k are in the reciprocal axes of the conventional cell."], "values": {"band_gap_eV": 3.3, "gap_type": "indirect", "valence_top_at": "zone-boundary point k = (0.5, 0, −0.5)", "conduction_bottom_at": "zone-boundary point k = (0, 0.5, 0)", "least_direct_gap_eV": 3.34, "least_direct_gap_at": "near k = (0.11, 0.17, 0.39)", "band_gap_with_spin_orbit_eV": 3.27, "least_direct_gap_with_spin_orbit_eV": 3.32}, "structure": {"cell": {"a": 7.123, "b": 8.565, "c": 11.182, "alpha": 97.7, "beta": 98.05, "gamma": 107.88}, "sites": [["N", "2i", 0.1176, 0.128, 0.3622], ["H", "2i", -0.0031, 0.1567, 0.3229], ["H", "2i", 0.0031, 0.6425, 0.7807], ["H", "2i", 0.0745, 0.2143, 0.5333], ["H", "2i", 0.0878, 0.6317, 0.9324], ["H", "2i", 0.1649, 0.0405, 0.1922], ["H", "2i", 0.1715, 0.5737, 0.4244], ["H", "2i", 0.351, 0.1327, 0.6415], ["H", "2i", 0.4137, 0.4692, 0.6739], ["H", "2i", 0.4397, 0.9459, 0.2814], ["H", "2i", 0.5001, 0.6811, 0.7466], ["U", "2i", 0.3754, 0.2535, 0.9525], ["C", "2i", 0.0839, 0.3612, 0.7519], ["C", "2i", 0.1381, 0.6588, 0.8468], ["C", "2i", 0.1651, 0.1564, 0.4854], ["C", "2i", 0.2147, 0.056, 0.2901], ["C", "2i", 0.2425, 0.5333, 0.8077], ["C", "2i", 0.2585, 0.6237, 0.5983], ["C", "2i", 0.2749, 0.838, 0.874], ["C", "2i", 0.3174, 0.1089, 0.5421], ["C", "2i", 0.3657, 0.5747, 0.7046], ["C", "2i", 0.3682, 0.0064, 0.3429], ["C", "2i", 0.4207, 0.0294, 0.4709], ["O", "2i", 0.0621, 0.6529, 0.3284], ["O", "2i", 0.1243, 0.2376, 0.7867], ["O", "2i", 0.1928, 0.74, 0.6106], ["O", "2i", 0.2025, 0.9535, 0.8649], ["O", "2i", 0.2019, 0.2465, 0.0541], ["O", "2i", 0.2459, 0.5335, 0.49], ["O", "2i", 0.3701, 0.5176, 0.9093], ["O", "2i", 0.4508, 0.7485, 0.1484], ["O", "2i", 0.4617, 0.8647, 0.9072]], "relaxed_in": "r²SCAN+rVV10", "starting_structure": "a measured one from the Crystallography Open Database"}, "ground_state": {"method": "r²SCAN+rVV10", "program": "dft", "energy_above_hull_meV_per_atom": 169, "band_gap_eV": 2.22, "band_gap_with_spin_orbit_eV": 2.07, "magnetic_order": "none"}, "notes_on_the_results": {"notes": ["A uranyl group also absorbs light from about 2.5 eV (Skrodzki et al., 2018, Sci. Rep. 8, 11629), by an excitation within the group, which a band gap leaves out."]}, "run_times": {"this_property": ["HSE06 single point with band energies (64 atoms, 18 k-points, bands at 7 k-points): 10 min on 32 vCPUs (AMD EPYC).", "HSE06 single point with band energies (64 atoms, 6 k-points, bands at 4 k-points): 4.9 min on 16 vCPUs (AMD EPYC).", "HSE06+SOC single point with band energies (64 atoms, 6 k-points, bands at 4 k-points): 28 min on 32 vCPUs (AMD EPYC).", "Together these used 22 vCPU-hours."]}}